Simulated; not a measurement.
{"formula": "CoAl3", "space_group": "P4_2/mnm", "property": "relaxed structure and formation energy", "method": {"name": "r²SCAN", "program": "dft", "known_error": "On alloys and other crystals with few anions or none in our tests, it missed measured formation enthalpies by 0.05 eV per atom and volumes by 1.5% on average. Its competing phases and elements may have used any of our builds. Put on one zero, their energies agreed within 0.13 meV per atom in nine of ten, but about one magnetic run in fifty ended in another state."}, "notes": ["A learned potential took the relaxation's first steps, and DFT finished it. No distortion of lower symmetry was looked for, except any that an order of spins or orbitals brings, so the crystal may be unstable against one.", "The hull is built from a list of measured and predicted phases of these elements, in the same method. Most of those were relaxed by a learned potential and then loosely by DFT, which in a few left the potential's cell as it was.", "In our tests the cohesive energies of 22 transition metals missed by 0.4 eV per atom on average, and a compound carries its elements' errors in proportion.", "The states at the Fermi level are averaged over about 0.1 eV.", "A label such as Al1 counts that element's sites, in the structure's order.", "The formation energy is relative to ferromagnetic fcc Co (lower in r²SCAN than its usual form) and fcc Al.", "r²SCAN puts the magnetic metals Cr, Fe and Co too low in energy beside many of their compounds, so one that has been made can seem unstable, most of all where that element is among its competing phases. In our tests, the formation energies of CoSb, Co₂P, Zr₂Co, HfCo₂, FeGe, FeSi and Cr₃Si lay about 0.1 to 0.2 eV per atom above measured ones, but those of Pt's alloys with Cr or Fe (CrPt₃, FePt, FePt₃ and Fe₃Pt) lay about as far below."], "caution": "Some of these results are doubtful; see the notes after them.", "values": {"formation_energy_eV_per_atom": -0.333, "energy_above_hull_meV_per_atom": 34, "cohesive_energy_eV_per_atom": 4.21, "band_gap_eV": 0.0, "states_at_fermi_level_per_eV_per_atom": 0.21, "unenhanced_sommerfeld_coefficient_mJ_per_K2_per_mol_of_atoms": 0.48, "density_g_per_cm3": 3.88, "volume_Å3_per_atom": 14.96, "magnetic_order": "none", "dimensions_of_bonding": 3, "is_polar": false, "nearest_neighbours_Å": {"Co–Al": 2.34}, "neighbours": {"Co": "8 Al (2 at 2.34, 2 at 2.37 and 4 at 2.42 Å) and 1 Co at 2.63 Å", "Al1": "2 Co at 2.37 Å (180° apart) and 8 Al (4 at 2.80 and 4 at 2.83 Å)", "Al2": "3 Co (1 at 2.34 and 2 at 2.42 Å) and 6 Al at 2.72 to 3.04 Å"}, "lowest_mixture_of_other_formulas": [{"formula": "Co2Al5", "space_group": "P6_3/mmc", "share_of_atoms": 0.656, "formation_energy_eV_per_atom": -0.408, "structure_is_from": "the Materials Project"}, {"formula": "Co2Al9", "space_group": "P2_1/c", "share_of_atoms": 0.344, "formation_energy_eV_per_atom": -0.283, "structure_is_from": "the Materials Project"}], "energy_above_that_mixture_meV_per_atom": 33}, "measured": ["Measured on CoAl3 (phase not stated): formation enthalpy -36.4 kcal/mol, or -0.395 eV/atom (298 K).", "Measured on CoAl3 (phase not stated): formation enthalpy -36.4 kcal/mol (298 K)."], "structure": {"cell": {"a": 6.215, "c": 6.196}, "sites": [["Co", "4f", 0.1496, 0.1496, 0], ["Al", "4c", 0, 0.5, 0], ["Al", "8j", 0.3455, 0.3455, 0.2551]], "relaxed_in": "r²SCAN", "before_relaxation": {"source": "a calculated one from the Alexandria database", "space_group": "P4_2/mnm", "cell": {"a": 6.255, "c": 6.261}, "sites": [["Co", "4f", 0.1499, 0.1499, 0], ["Al", "4c", 0, 0.5, 0], ["Al", "8j", 0.3461, 0.3461, 0.254]]}}, "notes_on_the_results": {"notes": ["The crystal lies 34 meV per atom above another structure of this formula, one built by analogy with a form of IrAl₃, in space group P6_3/mmc. That structure has a formation energy of −0.366 eV per atom and 13.7 Å³ per atom, and is listed with 8 atoms in its primitive cell. On its own mesh of k-points, that structure's gap is zero in r²SCAN.", "The relaxed crystal is itself among the listed phases, one built by analogy with a form of CoGa₃.", "No lower state came from starting with parallel or opposed spins.", "Its electrons could fill whole bands, but these overlap the next by at least 0.95 eV."]}, "run_times": {"relaxation_and_ground_state": ["The learned potential PET-OMat, first guess at the structure, which DFT may not use (16 atoms): 13 s on 4 vCPUs (AMD EPYC).", "r²SCAN single point, 6 runs (16 atoms): from 7 s (128 k-points, light settings) to 18 s (360 k-points) on 4 vCPUs (AMD EPYC), summing to 83 s.", "r²SCAN single point, 5 runs (spin-polarised, light settings): from 7 s (16 atoms, 128 k-points) to 14 s (32 atoms, 4×4×4 k-mesh) on 16 vCPUs (AMD EPYC), summing to 57 s.", "r²SCAN relaxation (16 atoms, 150 k-points, 7 steps): 9 s on 16 vCPUs (AMD EPYC).", "r²SCAN single point with band energies (16 atoms, 200 k-points, bands at 100 k-points): 8 s on 16 vCPUs (AMD EPYC).", "Together these used 26 vCPU-minutes."]}}